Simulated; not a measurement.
{"series": "Wet etching of Si(CH₃)₃–OSi(OH)₃, with 3 further water molecules", "what_changes": "the etchant", "about": "These values are gathered from the members' own records, and the series may have further members that aren't given here. A pair of members is compared in the methods that have both. The methods disagree on it if two put it in opposite orders, each by more than any stated margin, and it's otherwise too close to tell if one is within that margin. Signs are counted likewise. A percentage is null where the mean size is within the margin. Agreement between methods doesn't show that they're right.", "quantities": [{"quantity": "the free-energy barrier at 25 °C, in kJ/mol, as the largest rise from the separate reactants, their complex or an intermediate", "methods_and_checks": ["Each cluster is a free molecule, whose name gives the bond that breaks after a dash, or as atoms 1 and 2 of its SMILES, and one step's rate isn't a film's etch rate. The functionals' values are def2-TZVPD single points by PySCF 2.15.1, in SMD water unless another continuum is named, on B3LYP-D4's structures, which a learned potential proposed, and with B3LYP-D4's vibrations. Any CCSD(T) is Psi4 1.11's DLPNO, with MP2's correction to the basis limit and ωB97M-V's solvation. The separate reactants are the cluster alone, and the etchant with its waters, each at 1 mol/L but for water, which is pure. Every method's barrier is along the path whose top is the lowest found by ωB97M-V, though it may start from a minimum beside that path, and every method's highest free energy is on that same path, which needn't be the lowest by the other methods. These calculations missed their check against measurements. ωB97M-V's barriers are 13 kJ/mol (17%) off on average for molecules in water, and order 49 of 53 clearly different pairs rightly, but its differences are about as far off as the measured ones are large. Against films' etch rates it's 27 kJ/mol (30%) off for Si, Ge and their compounds, and 44 (54%) too low for metals' oxides. It orders only 24 of 35 clear pairs of films rightly, and wrongly makes nitride faster than silica in dilute HF, and Ge slower than Si in H₂O₂.", {"for": ["OH⁻", "H₃O⁺ (hydrolysis)", "water, helped by HF", "water, helped by F⁻", "water, helped by H₃PO₄", "water, helped by H₂PO₄⁻", "water, helped by H₂SO₄", "water, helped by NH₃", "water, helped by NH₄⁺", "water, helped by ethylenediamine", "OH⁻ with N(CH₃)₄⁺", "water, helped by acetic acid"], "about": "Water's own path also runs in such a bath, so a barrier above water's doesn't mean that this etchant slows the step."}, {"for": ["H₃O⁺ (hydrolysis)"], "about": "H₃O⁺ has to stay beside the bond, and one of its own few waters attacks, so its barrier is probably higher than in a bath. "}, {"for": ["two HF", "HF with H₃O⁺", "F⁻ with NH₄⁺", "HF₂⁻ with NH₄⁺", "HF with HCl", "HF with acetic acid", "HF with H₃PO₄", "H₃PO₄ with H₃O⁺", "H₂SO₄", "water, helped by H₂SO₄", "HCl", "OH⁻ with N(CH₃)₄⁺"], "about": "The etchant's parts start together, and the cost of bringing them together from a dilute bath is left out."}], "members": [{"member": "water", "note": "Direct.", "ωB97M-V": 144.5, "PBE0-D3(BJ)": 150.3, "r²SCAN-D4": 146.2, "LC-ωPBE-D3(BJ)": 149.2, "CCSD(T)": 156.4, "ωB97M-V in C-PCM": 157.7}, {"member": "OH⁻", "note": "Associative.", "ωB97M-V": 79.5, "PBE0-D3(BJ)": 90.9, "r²SCAN-D4": 87.8, "LC-ωPBE-D3(BJ)": 84.3, "CCSD(T)": 86.2, "ωB97M-V in C-PCM": 79.2}, {"member": "H₃O⁺ (hydrolysis)", "note": "Direct.", "PBE0-D3(BJ)": 99.1, "r²SCAN-D4": 97.8, "LC-ωPBE-D3(BJ)": 99.1, "CCSD(T)": 100.8, "ωB97M-V in C-PCM": 93.0}, {"member": "HF", "note": "Associative.", "ωB97M-V": 112.3, "PBE0-D3(BJ)": 119.3, "r²SCAN-D4": 110.3, "LC-ωPBE-D3(BJ)": 119.9, "CCSD(T)": 126.6, "ωB97M-V in C-PCM": 130.1}, {"member": "F⁻", "note": "Associative.", "ωB97M-V": 87.5, "PBE0-D3(BJ)": 97.6, "r²SCAN-D4": 87.9, "LC-ωPBE-D3(BJ)": 101.1, "CCSD(T)": 97.3, "ωB97M-V in C-PCM": 86.9}, {"member": "HF₂⁻", "note": "Associative.", "ωB97M-V": 94.5, "PBE0-D3(BJ)": 97.5, "r²SCAN-D4": 86.2, "LC-ωPBE-D3(BJ)": 104.1, "CCSD(T)": 105.5, "ωB97M-V in C-PCM": 94.0}, {"member": "two HF", "note": "Direct. Its zero leaves out the coming together of HF and HF from a dilute bath, whose free energy is +4 kJ/mol by ωB97M-V at 1 mol/L, from three waters round each.", "ωB97M-V": 90.9, "PBE0-D3(BJ)": 96.7, "r²SCAN-D4": 86.8, "LC-ωPBE-D3(BJ)": 95.5, "ωB97M-V in C-PCM": 107.1}, {"member": "H₂F₃⁻", "note": "Direct.", "ωB97M-V": 75.7, "PBE0-D3(BJ)": 88.0, "r²SCAN-D4": 73.5, "LC-ωPBE-D3(BJ)": 87.6, "ωB97M-V in C-PCM": 86.5}, {"member": "HF with H₃O⁺", "note": "Direct. Its zero leaves out the coming together of HF and H₃O⁺ from a dilute bath, whose free energy is +21 kJ/mol by ωB97M-V at 1 mol/L, from three waters round each.", "ωB97M-V": 90.8, "PBE0-D3(BJ)": 99.9, "r²SCAN-D4": 95.6, "LC-ωPBE-D3(BJ)": 97.5, "ωB97M-V in C-PCM": 96.1}, {"member": "F⁻ with NH₄⁺", "note": "Associative. Its zero leaves out the coming together of F⁻ and NH₄⁺ from a dilute bath, whose free energy is −6 kJ/mol by ωB97M-V at 1 mol/L, from three waters round each.", "ωB97M-V": 97.7, "PBE0-D3(BJ)": 99.9, "r²SCAN-D4": 96.3, "LC-ωPBE-D3(BJ)": 108.7, "ωB97M-V in C-PCM": 94.6}, {"member": "HF₂⁻ with NH₄⁺", "note": "Direct. Its zero leaves out the coming together of HF₂⁻ and NH₄⁺ from a dilute bath, whose free energy is +11 kJ/mol by ωB97M-V at 1 mol/L, from three waters round each.", "ωB97M-V": 77.3, "PBE0-D3(BJ)": 86.3, "r²SCAN-D4": 77.7, "LC-ωPBE-D3(BJ)": 81.5, "ωB97M-V in C-PCM": 89.7}, {"member": "HF with HCl", "note": "Direct. Its zero leaves out the coming together of Cl⁻, H₃O⁺ and HF from a dilute bath, whose free energy is +45 kJ/mol by ωB97M-V at 1 mol/L, from three waters round each.", "ωB97M-V": 87.3, "PBE0-D3(BJ)": 98.1, "r²SCAN-D4": 94.9, "LC-ωPBE-D3(BJ)": 95.3, "ωB97M-V in C-PCM": 91.1}, {"member": "HF with acetic acid", "note": "Associative. Its zero leaves out the coming together of C₂H₄O₂ and HF from a dilute bath, whose free energy is +5 kJ/mol by ωB97M-V at 1 mol/L, from three waters round each.", "ωB97M-V": 92.0, "PBE0-D3(BJ)": 92.9, "r²SCAN-D4": 84.2, "LC-ωPBE-D3(BJ)": 94.2, "ωB97M-V in C-PCM": 112.1}, {"member": "HF with H₃PO₄", "note": "Direct. Its zero leaves out the coming together of HF and H₃PO₄ from a dilute bath, whose free energy is +3 kJ/mol by ωB97M-V at 1 mol/L, from three waters round each.", "ωB97M-V": 91.4, "PBE0-D3(BJ)": 94.7, "r²SCAN-D4": 88.0, "LC-ωPBE-D3(BJ)": 92.7, "ωB97M-V in C-PCM": 102.6}, {"member": "water, helped by HF", "note": "Direct.", "ωB97M-V": 103.8, "PBE0-D3(BJ)": 109.4, "r²SCAN-D4": 103.3, "LC-ωPBE-D3(BJ)": 108.1, "ωB97M-V in C-PCM": 117.8}, {"member": "water, helped by F⁻", "note": "Direct.", "ωB97M-V": 129.6, "PBE0-D3(BJ)": 130.7, "r²SCAN-D4": 124.8, "LC-ωPBE-D3(BJ)": 136.8, "ωB97M-V in C-PCM": 123.6}, {"member": "H₃PO₄", "note": "Direct.", "ωB97M-V": 102.8, "PBE0-D3(BJ)": 107.2, "r²SCAN-D4": 102.5, "LC-ωPBE-D3(BJ)": 106.0, "ωB97M-V in C-PCM": 108.1}, {"member": "H₂PO₄⁻", "note": "Direct.", "ωB97M-V": 113.7, "PBE0-D3(BJ)": 120.1, "r²SCAN-D4": 118.5, "LC-ωPBE-D3(BJ)": 117.4, "ωB97M-V in C-PCM": 118.2}, {"member": "H₃PO₄ with H₃O⁺", "note": "Direct. Its zero leaves out the coming together of H₃PO₄ and H₃O⁺ from a dilute bath, whose free energy is +10 kJ/mol by ωB97M-V at 1 mol/L, from three waters round each.", "ωB97M-V": 106.2, "PBE0-D3(BJ)": 112.4, "r²SCAN-D4": 112.7, "LC-ωPBE-D3(BJ)": 113.9, "ωB97M-V in C-PCM": 119.4}, {"member": "water, helped by H₃PO₄", "note": "Direct.", "ωB97M-V": 94.2, "PBE0-D3(BJ)": 99.3, "r²SCAN-D4": 95.8, "LC-ωPBE-D3(BJ)": 97.5, "ωB97M-V in C-PCM": 110.0}, {"member": "water, helped by H₂PO₄⁻", "note": "Direct.", "ωB97M-V": 107.5, "PBE0-D3(BJ)": 111.9, "r²SCAN-D4": 109.1, "LC-ωPBE-D3(BJ)": 106.3, "ωB97M-V in C-PCM": 120.8}, {"member": "H₂SO₄", "note": "Direct. Its zero leaves out the coming together of HSO₄⁻ and H₃O⁺ from a dilute bath, whose free energy is +21 kJ/mol by ωB97M-V at 1 mol/L, from three waters round each.", "ωB97M-V": 95.0, "PBE0-D3(BJ)": 105.6, "r²SCAN-D4": 104.8, "LC-ωPBE-D3(BJ)": 101.6}, {"member": "water, helped by H₂SO₄", "note": "Direct. Its zero leaves out the coming together of HSO₄⁻ and H₃O⁺ from a dilute bath, whose free energy is +13 kJ/mol by ωB97M-V at 1 mol/L, from three waters round each.", "ωB97M-V": 82.8, "PBE0-D3(BJ)": 90.6, "r²SCAN-D4": 90.2, "LC-ωPBE-D3(BJ)": 88.2, "ωB97M-V in C-PCM": 78.1}, {"member": "HCl", "note": "Direct. Its zero leaves out the coming together of Cl⁻ and H₃O⁺ from a dilute bath, whose free energy is +22 kJ/mol by ωB97M-V at 1 mol/L, from three waters round each.", "ωB97M-V": 95.7, "PBE0-D3(BJ)": 104.9, "r²SCAN-D4": 107.5, "LC-ωPBE-D3(BJ)": 104.3, "ωB97M-V in C-PCM": 91.5}, {"member": "NH₃", "note": "Direct.", "ωB97M-V": 108.9, "PBE0-D3(BJ)": 107.6, "r²SCAN-D4": 104.6, "LC-ωPBE-D3(BJ)": 108.6, "ωB97M-V in C-PCM": 124.1}, {"member": "water, helped by NH₃", "note": "Direct.", "ωB97M-V": 89.9, "PBE0-D3(BJ)": 92.2, "r²SCAN-D4": 82.2, "LC-ωPBE-D3(BJ)": 90.5, "ωB97M-V in C-PCM": 100.9}, {"member": "water, helped by NH₄⁺", "note": "Direct.", "ωB97M-V": 136.2, "PBE0-D3(BJ)": 134.8, "r²SCAN-D4": 126.4, "LC-ωPBE-D3(BJ)": 140.2, "ωB97M-V in C-PCM": 144.4}, {"member": "water, helped by ethylenediamine", "note": "Associative.", "ωB97M-V": 89.0, "PBE0-D3(BJ)": 94.5, "r²SCAN-D4": 91.4, "LC-ωPBE-D3(BJ)": 87.6, "ωB97M-V in C-PCM": 97.9}, {"member": "OH⁻ with N(CH₃)₄⁺", "note": "Associative. Its zero leaves out the coming together of C₄H₁₂N⁺ and OH⁻ from a dilute bath, whose free energy is +6 kJ/mol by ωB97M-V at 1 mol/L, from three waters round each.", "ωB97M-V": 84.1, "PBE0-D3(BJ)": 92.0, "r²SCAN-D4": 89.8, "LC-ωPBE-D3(BJ)": 86.7, "ωB97M-V in C-PCM": 87.5}, {"member": "NH₂O⁻", "note": "Associative.", "ωB97M-V": 90.7, "PBE0-D3(BJ)": 102.3, "r²SCAN-D4": 97.5, "LC-ωPBE-D3(BJ)": 96.6, "ωB97M-V in C-PCM": 106.1}, {"member": "NH₂OH, by its O", "note": "Direct. Its record lists a doubt.", "ωB97M-V": 117.4, "PBE0-D3(BJ)": 121.4, "r²SCAN-D4": 116.7, "LC-ωPBE-D3(BJ)": 120.3, "ωB97M-V in C-PCM": 145.4}, {"member": "HO₂⁻, keeping its O–O bond", "note": "Associative.", "ωB97M-V": 73.7, "PBE0-D3(BJ)": 87.2, "r²SCAN-D4": 82.0, "LC-ωPBE-D3(BJ)": 84.2, "ωB97M-V in C-PCM": 76.7}, {"member": "H₂O₂, keeping its O–O bond", "note": "Associative.", "ωB97M-V": 136.7, "PBE0-D3(BJ)": 138.1, "r²SCAN-D4": 124.7, "LC-ωPBE-D3(BJ)": 140.8, "ωB97M-V in C-PCM": 153.7}, {"member": "acetic acid", "note": "Associative.", "ωB97M-V": 117.5, "PBE0-D3(BJ)": 121.5, "r²SCAN-D4": 115.4, "LC-ωPBE-D3(BJ)": 122.2, "ωB97M-V in C-PCM": 140.2}, {"member": "water, helped by acetic acid", "note": "Direct.", "ωB97M-V": 95.5, "PBE0-D3(BJ)": 96.2, "r²SCAN-D4": 90.8, "LC-ωPBE-D3(BJ)": 97.5, "ωB97M-V in C-PCM": 99.9}]}, {"quantity": "the path's highest free energy above the separate reactants at 25 °C, in kJ/mol", "methods_and_checks": ["Each cluster is a free molecule, whose name gives the bond that breaks after a dash, or as atoms 1 and 2 of its SMILES, and one step's rate isn't a film's etch rate. The functionals' values are def2-TZVPD single points by PySCF 2.15.1, in SMD water unless another continuum is named, on B3LYP-D4's structures, which a learned potential proposed, and with B3LYP-D4's vibrations. Any CCSD(T) is Psi4 1.11's DLPNO, with MP2's correction to the basis limit and ωB97M-V's solvation. The separate reactants are the cluster alone, and the etchant with its waters, each at 1 mol/L but for water, which is pure. Every method's barrier is along the path whose top is the lowest found by ωB97M-V, though it may start from a minimum beside that path, and every method's highest free energy is on that same path, which needn't be the lowest by the other methods. These calculations missed their check against measurements. ωB97M-V's barriers are 13 kJ/mol (17%) off on average for molecules in water, and order 49 of 53 clearly different pairs rightly, but its differences are about as far off as the measured ones are large. Against films' etch rates it's 27 kJ/mol (30%) off for Si, Ge and their compounds, and 44 (54%) too low for metals' oxides. It orders only 24 of 35 clear pairs of films rightly, and wrongly makes nitride faster than silica in dilute HF, and Ge slower than Si in H₂O₂.", {"for": ["OH⁻", "H₃O⁺ (hydrolysis)", "water, helped by HF", "water, helped by F⁻", "water, helped by H₃PO₄", "water, helped by H₂PO₄⁻", "water, helped by H₂SO₄", "water, helped by NH₃", "water, helped by NH₄⁺", "water, helped by ethylenediamine", "OH⁻ with N(CH₃)₄⁺", "water, helped by acetic acid"], "about": "Water's own path also runs in such a bath, so a barrier above water's doesn't mean that this etchant slows the step."}, {"for": ["H₃O⁺ (hydrolysis)"], "about": "H₃O⁺ has to stay beside the bond, and one of its own few waters attacks, so its barrier is probably higher than in a bath. "}, {"for": ["two HF", "HF with H₃O⁺", "F⁻ with NH₄⁺", "HF₂⁻ with NH₄⁺", "HF with HCl", "HF with acetic acid", "HF with H₃PO₄", "H₃PO₄ with H₃O⁺", "H₂SO₄", "water, helped by H₂SO₄", "HCl", "OH⁻ with N(CH₃)₄⁺"], "about": "The etchant's parts start together, and the cost of bringing them together from a dilute bath is left out."}], "members": [{"member": "water", "ωB97M-V": 144.5, "PBE0-D3(BJ)": 150.3, "r²SCAN-D4": 146.2, "LC-ωPBE-D3(BJ)": 149.2, "CCSD(T)": 156.4, "ωB97M-V in C-PCM": 157.7}, {"member": "OH⁻", "ωB97M-V": 69.1, "PBE0-D3(BJ)": 78.4, "r²SCAN-D4": 71.6, "LC-ωPBE-D3(BJ)": 79.5, "CCSD(T)": 75.8, "ωB97M-V in C-PCM": 69.3}, {"member": "H₃O⁺ (hydrolysis)", "PBE0-D3(BJ)": 99.1, "r²SCAN-D4": 97.8, "LC-ωPBE-D3(BJ)": 99.1, "CCSD(T)": 100.8, "ωB97M-V in C-PCM": 93.0}, {"member": "HF", "ωB97M-V": 112.3, "PBE0-D3(BJ)": 119.3, "r²SCAN-D4": 110.3, "LC-ωPBE-D3(BJ)": 119.9, "CCSD(T)": 126.6, "ωB97M-V in C-PCM": 130.1}, {"member": "F⁻", "ωB97M-V": 87.5, "PBE0-D3(BJ)": 97.6, "r²SCAN-D4": 87.9, "LC-ωPBE-D3(BJ)": 101.1, "CCSD(T)": 97.3, "ωB97M-V in C-PCM": 86.9}, {"member": "HF₂⁻", "ωB97M-V": 94.5, "PBE0-D3(BJ)": 97.5, "r²SCAN-D4": 86.2, "LC-ωPBE-D3(BJ)": 104.1, "CCSD(T)": 105.5, "ωB97M-V in C-PCM": 94.0}, {"member": "two HF", "ωB97M-V": 90.9, "PBE0-D3(BJ)": 96.7, "r²SCAN-D4": 86.8, "LC-ωPBE-D3(BJ)": 95.5, "ωB97M-V in C-PCM": 107.1}, {"member": "H₂F₃⁻", "ωB97M-V": 75.7, "PBE0-D3(BJ)": 88.0, "r²SCAN-D4": 73.5, "LC-ωPBE-D3(BJ)": 87.6, "ωB97M-V in C-PCM": 86.5}, {"member": "HF with H₃O⁺", "ωB97M-V": 90.8, "PBE0-D3(BJ)": 99.9, "r²SCAN-D4": 95.6, "LC-ωPBE-D3(BJ)": 97.5, "ωB97M-V in C-PCM": 96.1}, {"member": "F⁻ with NH₄⁺", "ωB97M-V": 97.7, "PBE0-D3(BJ)": 99.9, "r²SCAN-D4": 96.3, "LC-ωPBE-D3(BJ)": 108.7, "ωB97M-V in C-PCM": 94.6}, {"member": "HF₂⁻ with NH₄⁺", "ωB97M-V": 77.3, "PBE0-D3(BJ)": 86.3, "r²SCAN-D4": 77.7, "LC-ωPBE-D3(BJ)": 81.5, "ωB97M-V in C-PCM": 89.7}, {"member": "HF with HCl", "ωB97M-V": 87.3, "PBE0-D3(BJ)": 98.1, "r²SCAN-D4": 94.9, "LC-ωPBE-D3(BJ)": 95.3, "ωB97M-V in C-PCM": 91.1}, {"member": "HF with acetic acid", "ωB97M-V": 92.0, "PBE0-D3(BJ)": 92.9, "r²SCAN-D4": 84.2, "LC-ωPBE-D3(BJ)": 94.2, "ωB97M-V in C-PCM": 112.1}, {"member": "HF with H₃PO₄", "ωB97M-V": 91.4, "PBE0-D3(BJ)": 94.7, "r²SCAN-D4": 88.0, "LC-ωPBE-D3(BJ)": 92.7, "ωB97M-V in C-PCM": 102.6}, {"member": "water, helped by HF", "ωB97M-V": 103.8, "PBE0-D3(BJ)": 109.4, "r²SCAN-D4": 103.3, "LC-ωPBE-D3(BJ)": 108.1, "ωB97M-V in C-PCM": 117.8}, {"member": "water, helped by F⁻", "ωB97M-V": 129.6, "PBE0-D3(BJ)": 130.7, "r²SCAN-D4": 124.8, "LC-ωPBE-D3(BJ)": 136.8, "ωB97M-V in C-PCM": 123.6}, {"member": "H₃PO₄", "ωB97M-V": 102.8, "PBE0-D3(BJ)": 107.2, "r²SCAN-D4": 102.5, "LC-ωPBE-D3(BJ)": 106.0, "ωB97M-V in C-PCM": 108.1}, {"member": "H₂PO₄⁻", "ωB97M-V": 113.7, "PBE0-D3(BJ)": 119.0, "r²SCAN-D4": 115.3, "LC-ωPBE-D3(BJ)": 117.4, "ωB97M-V in C-PCM": 118.2}, {"member": "H₃PO₄ with H₃O⁺", "ωB97M-V": 106.2, "PBE0-D3(BJ)": 112.4, "r²SCAN-D4": 112.7, "LC-ωPBE-D3(BJ)": 113.9, "ωB97M-V in C-PCM": 119.4}, {"member": "water, helped by H₃PO₄", "ωB97M-V": 94.2, "PBE0-D3(BJ)": 99.3, "r²SCAN-D4": 95.8, "LC-ωPBE-D3(BJ)": 97.5, "ωB97M-V in C-PCM": 110.0}, {"member": "water, helped by H₂PO₄⁻", "ωB97M-V": 107.5, "PBE0-D3(BJ)": 106.4, "r²SCAN-D4": 103.5, "LC-ωPBE-D3(BJ)": 105.9, "ωB97M-V in C-PCM": 120.8}, {"member": "H₂SO₄", "ωB97M-V": 95.0, "PBE0-D3(BJ)": 105.6, "r²SCAN-D4": 104.8, "LC-ωPBE-D3(BJ)": 101.6}, {"member": "water, helped by H₂SO₄", "ωB97M-V": 82.8, "PBE0-D3(BJ)": 90.6, "r²SCAN-D4": 90.2, "LC-ωPBE-D3(BJ)": 88.2, "ωB97M-V in C-PCM": 78.1}, {"member": "HCl", "ωB97M-V": 95.7, "PBE0-D3(BJ)": 104.9, "r²SCAN-D4": 107.5, "LC-ωPBE-D3(BJ)": 104.3, "ωB97M-V in C-PCM": 91.5}, {"member": "NH₃", "ωB97M-V": 108.9, "PBE0-D3(BJ)": 107.6, "r²SCAN-D4": 104.6, "LC-ωPBE-D3(BJ)": 108.6, "ωB97M-V in C-PCM": 124.1}, {"member": "water, helped by NH₃", "ωB97M-V": 89.9, "PBE0-D3(BJ)": 92.2, "r²SCAN-D4": 82.2, "LC-ωPBE-D3(BJ)": 90.5, "ωB97M-V in C-PCM": 100.9}, {"member": "water, helped by NH₄⁺", "ωB97M-V": 136.2, "PBE0-D3(BJ)": 134.8, "r²SCAN-D4": 126.4, "LC-ωPBE-D3(BJ)": 140.2, "ωB97M-V in C-PCM": 144.4}, {"member": "water, helped by ethylenediamine", "ωB97M-V": 89.0, "PBE0-D3(BJ)": 89.4, "r²SCAN-D4": 83.8, "LC-ωPBE-D3(BJ)": 87.6, "ωB97M-V in C-PCM": 97.9}, {"member": "OH⁻ with N(CH₃)₄⁺", "ωB97M-V": 65.5, "PBE0-D3(BJ)": 71.8, "r²SCAN-D4": 68.2, "LC-ωPBE-D3(BJ)": 71.8, "ωB97M-V in C-PCM": 61.2}, {"member": "NH₂O⁻", "ωB97M-V": 73.5, "PBE0-D3(BJ)": 80.2, "r²SCAN-D4": 75.2, "LC-ωPBE-D3(BJ)": 80.7, "ωB97M-V in C-PCM": 86.9}, {"member": "NH₂OH, by its O", "ωB97M-V": 117.4, "PBE0-D3(BJ)": 121.4, "r²SCAN-D4": 116.7, "LC-ωPBE-D3(BJ)": 120.3, "ωB97M-V in C-PCM": 145.4}, {"member": "HO₂⁻, keeping its O–O bond", "ωB97M-V": 72.4, "PBE0-D3(BJ)": 81.3, "r²SCAN-D4": 73.6, "LC-ωPBE-D3(BJ)": 84.2, "ωB97M-V in C-PCM": 73.5}, {"member": "H₂O₂, keeping its O–O bond", "ωB97M-V": 136.7, "PBE0-D3(BJ)": 138.1, "r²SCAN-D4": 124.7, "LC-ωPBE-D3(BJ)": 140.8, "ωB97M-V in C-PCM": 153.7}, {"member": "acetic acid", "ωB97M-V": 117.5, "PBE0-D3(BJ)": 121.5, "r²SCAN-D4": 115.4, "LC-ωPBE-D3(BJ)": 122.2, "ωB97M-V in C-PCM": 140.2}, {"member": "water, helped by acetic acid", "ωB97M-V": 95.5, "PBE0-D3(BJ)": 96.2, "r²SCAN-D4": 90.8, "LC-ωPBE-D3(BJ)": 97.5, "ωB97M-V in C-PCM": 99.9}]}, {"quantity": "the free energy of the whole reaction with the neutral reagent, between separate molecules with no explicit water at 25 °C, in kJ/mol", "methods_and_checks": ["Each cluster is a free molecule, whose name gives the bond that breaks after a dash, or as atoms 1 and 2 of its SMILES, and one step's rate isn't a film's etch rate. The functionals' values are def2-TZVPD single points by PySCF 2.15.1, in SMD water unless another continuum is named, on B3LYP-D4's structures, which a learned potential proposed, and with B3LYP-D4's vibrations. Any CCSD(T) is Psi4 1.11's DLPNO, with MP2's correction to the basis limit and ωB97M-V's solvation. The separate reactants are the cluster alone, and the etchant with its waters, each at 1 mol/L but for water, which is pure.", "Against eight measured equilibria, ωB97M-V's net reactions are 28 kJ/mol (109%) too favourable for the four in which HF replaces a borate's OH, and 6 (47%) off on average for the rest.", {"for": ["HF"], "about": "Against the NBS tables (Wagman et al., J. Phys. Chem. Ref. Data 11, Suppl. 2, 1982), ωB97M-V in SMD hydrates a lone HF 14 kJ/mol (43%) too weakly, and a water 4 kJ/mol (16%) too strongly, which by itself makes the side with HF too high."}], "members": [{"member": "water", "ωB97M-V": 5.7, "PBE0-D3(BJ)": 6.3, "r²SCAN-D4": 4.5, "LC-ωPBE-D3(BJ)": 8.5, "CCSD(T)": 6.8, "ωB97M-V in C-PCM": 5.8}, {"member": "HF", "ωB97M-V": -38.7, "PBE0-D3(BJ)": -36.5, "r²SCAN-D4": -41.7, "LC-ωPBE-D3(BJ)": -35.2, "CCSD(T)": -36.7, "ωB97M-V in C-PCM": -35.7}, {"member": "H₃PO₄", "ωB97M-V": -4.2, "PBE0-D3(BJ)": -4.5, "r²SCAN-D4": -3.4, "LC-ωPBE-D3(BJ)": -5.2, "CCSD(T)": -4.0, "ωB97M-V in C-PCM": -1.3}, {"member": "H₂SO₄", "ωB97M-V": -6.1, "PBE0-D3(BJ)": -5.6, "r²SCAN-D4": -3.8, "LC-ωPBE-D3(BJ)": -6.7, "CCSD(T)": -5.2, "ωB97M-V in C-PCM": -2.8}, {"member": "HCl", "ωB97M-V": -8.8, "PBE0-D3(BJ)": -13.9, "r²SCAN-D4": -9.6, "LC-ωPBE-D3(BJ)": -7.9, "CCSD(T)": -8.4, "ωB97M-V in C-PCM": -2.7}, {"member": "NH₃", "ωB97M-V": 57.7, "PBE0-D3(BJ)": 55.5, "r²SCAN-D4": 58.8, "LC-ωPBE-D3(BJ)": 57.9, "CCSD(T)": 57.8, "ωB97M-V in C-PCM": 61.6}, {"member": "NH₂OH, by its O", "ωB97M-V": 15.8, "PBE0-D3(BJ)": 17.8, "r²SCAN-D4": 14.6, "LC-ωPBE-D3(BJ)": 19.8, "CCSD(T)": 15.9, "ωB97M-V in C-PCM": 19.0}, {"member": "H₂O₂, keeping its O–O bond", "ωB97M-V": 18.1, "PBE0-D3(BJ)": 19.9, "r²SCAN-D4": 15.0, "LC-ωPBE-D3(BJ)": 22.9, "CCSD(T)": 18.3, "ωB97M-V in C-PCM": 18.8}, {"member": "acetic acid", "ωB97M-V": 16.6, "PBE0-D3(BJ)": 18.1, "r²SCAN-D4": 17.2, "LC-ωPBE-D3(BJ)": 19.0, "CCSD(T)": 17.1, "ωB97M-V in C-PCM": 18.7}], "agreement": {"margin": 4.0, "all methods": {"on_each_member's_sign": {"agree": 6, "disagree": 0, "too_close_to_tell": 3}, "on_each_pair's_order": {"agree": 30, "disagree": 0, "too_close_to_tell": 6}}, "PBE0-D3(BJ) against ωB97M-V": {"on_each_member's_sign": {"agree": 9, "disagree": 0}, "on_each_pair's_order": {"agree": 31, "disagree": 0, "too_close_to_tell": 5}, "mean_difference": 0.111, "mean_absolute_difference_as_percent_of_the_mean_size": 9.4, "mean_absolute_difference_in_changes_between_members_as_percent_of_their_mean_size": 8.8}, "r²SCAN-D4 against ωB97M-V": {"on_each_member's_sign": {"agree": 7, "disagree": 0, "too_close_to_tell": 2}, "on_each_pair's_order": {"agree": 31, "disagree": 0, "too_close_to_tell": 5}, "mean_difference": -0.5, "mean_absolute_difference_as_percent_of_the_mean_size": 8.2, "mean_absolute_difference_in_changes_between_members_as_percent_of_their_mean_size": 7.5}, "LC-ωPBE-D3(BJ) against ωB97M-V": {"on_each_member's_sign": {"agree": 9, "disagree": 0}, "on_each_pair's_order": {"agree": 30, "disagree": 0, "too_close_to_tell": 6}, "mean_difference": 1.89, "mean_absolute_difference_as_percent_of_the_mean_size": 11.8, "mean_absolute_difference_in_changes_between_members_as_percent_of_their_mean_size": 8.6}, "CCSD(T) against ωB97M-V": {"on_each_member's_sign": {"agree": 8, "disagree": 0, "too_close_to_tell": 1}, "on_each_pair's_order": {"agree": 31, "disagree": 0, "too_close_to_tell": 5}, "mean_difference": 0.611, "mean_absolute_difference_as_percent_of_the_mean_size": 3.2, "mean_absolute_difference_in_changes_between_members_as_percent_of_their_mean_size": 2.3}, "ωB97M-V in C-PCM against ωB97M-V": {"on_each_member's_sign": {"agree": 6, "disagree": 0, "too_close_to_tell": 3}, "on_each_pair's_order": {"agree": 30, "disagree": 0, "too_close_to_tell": 6}, "mean_difference": 2.81, "mean_absolute_difference_as_percent_of_the_mean_size": 14.7, "mean_absolute_difference_in_changes_between_members_as_percent_of_their_mean_size": 6.8}}}]}